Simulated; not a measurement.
{"formula": "LiMo2SbO8", "space_group": "C2/c", "property": "Mössbauer parameters", "of": {"nucleus": "121Sb"}, "method": {"name": "r²SCAN", "program": "dft", "known_error": "In our tests its isomer shifts missed 16 measured ones by 0.5 mm/s on average, and its quadrupole couplings missed 83 measured ones of various elements, three of them Sb's, by 10% in the median."}, "notes": ["The parameters are for atoms at rest. Velocities are for the γ ray of 37.13 keV. The coupling is eQVzz, for the ground level's tabulated quadrupole moment Q of −543 mb (Stone, IAEA, INDC(NDS)-0833, 2021).", "The isomer shift is against InSb, from the density at the nucleus by a straight line that is fitted to the measured shifts of 16 sites. In our tests that line put InSb itself at +0.47 mm/s, and not at zero. How well it ranks similar crystals hasn't been tested.", "Spin–orbit coupling is left out, which can move the gradients at and beside Sb. In our tests it moved some heavy elements' by next to nothing, and Bi's in Bi₂Se₃ by over half.", "The remaining notes are on the crystal's structure and ground state.", "The gap in r²SCAN is typically 20 to 30% too narrow, by our tests."], "values": {"sites": {"Sb": {"isomer_shift_mm_per_s": -5.13, "quadrupole_coupling_mm_per_s": 15.43, "Vzz_1e21_V_per_m2": -35.2, "asymmetry": 0.33, "Vzz_axis": "along b"}}}, "structure": {"cell": {"a": 21.672, "b": 4.943, "c": 5.56, "beta": 100.37}, "sites": [["Li", "4c", 0.25, 0.25, 0], ["Mo", "8f", 0.1387, 0.2481, 0.2825], ["Sb", "4e", 0, 0.69, 0.25], ["O", "8f", 0.0526, 0.4097, 0.1175], ["O", "8f", 0.1048, 0.0454, 0.487], ["O", "8f", 0.1612, 0.4542, 0.9551], ["O", "8f", 0.2102, 0.0931, 0.2811]], "relaxed_in": "r²SCAN", "starting_structure": "a calculated one from the Materials Project"}, "ground_state": {"method": "r²SCAN", "program": "dft", "energy_above_hull_meV_per_atom": 6, "magnetic_order": "none"}, "notes_on_the_results": {"notes": ["By Löwdin's projections, Sb's valence shell holds 1.73 s and 1.80 p electrons, of which the p orbital along the axis of Vzz holds 0.80 electrons, and the two across it 0.50 each on average. These counts move charge from anions to cations, so they compare only between sites with like neighbours, and to about 0.03 electron. In our tests such counts followed large changes of a gradient, but not always those of about 10%. In a few test crystals an s electron was worth about −19 mm/s of shift, and a p electron +1."]}, "run_times": {"this_property": ["r²SCAN single point with electric field gradients (24 atoms, 144 k-points): 12 s on 16 vCPUs (AMD EPYC).", "r²SCAN single point (24 atoms, 144 k-points): 17 s on 16 vCPUs (AMD EPYC).", "Together these used 7.7 vCPU-minutes."]}}